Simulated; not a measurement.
{"formula": "MnCoSi", "space_group": "Pnma", "property": "phonon spectrum", "method": {"name": "harmonic phonons by finite displacements in r²SCAN", "program": "The DFT code for the forces and phonopy 4.13 for the interpolation, with our own scripts for the force constants and sums", "known_error": "In our tests on crystals that r²SCAN makes magnetic metals, the highest optical frequency at Γ, without any longitudinal shift, was typically 4% from the measured one and at worst 19% (12 crystals), but it gave a stable ferromagnet (hcp Co) a large imaginary mode in two programs."}, "notes": ["Those differ slightly, which adds to the error of any difference between the runs, and can by itself fail a check.", "The force constants are from frozen waves at 9 distinct wavevectors, on a superlattice that is at least 13 Å across.", "The electrons are smeared by 0.15 eV, which weakens any anomaly that comes from the Fermi surface.", "The sums over the modes are given whether or not the crystal survives to each temperature, and leave out anharmonicity, thermal expansion, the electrons' part and the spins' part.", "The k-points can move a metal's low modes far: in our tests a denser mesh raised one by half in one metal, and made a large imaginary one real in another.", "An instability that the Fermi surface causes between the calculated wavevectors could be missed, as could a weak one to a uniform strain.", "The Debye temperature is that of a Debye spectrum with the same mean frequency, and can lie far from the usual one, which rests on the sound waves.", "The dispersion's lines are in the reciprocal axes of the conventional cell, and run from Γ up to the wave that doubles the primitive cell. A point with * is interpolated, which is least sure for the lowest branches, and can make a real mode imaginary.", "Wavevectors q are in the reciprocal axes of the conventional cell.", "The remaining notes are on the crystal's structure and ground state.", "r²SCAN can give a metal moments that are too large, or that the real one lacks, and can choose the wrong order.", "r²SCAN's large moments on Mn made several metals' volumes over 5% too large in our tests."], "structure": {"cell": {"a": 5.764, "b": 3.705, "c": 6.743}, "sites": [["Mn", "4c", 0.0165, 0.25, 0.1872], ["Co", "4c", 0.1615, 0.25, 0.5581], ["Si", "4c", 0.2757, 0.25, 0.8784]], "relaxed_in": "r²SCAN", "starting_structure": "a measured one from the Crystallography Open Database"}, "values": {"has_imaginary_modes": false, "highest_frequency_cm-1": 445, "optical_frequencies_at_gamma_cm-1": [118, 147, 158, 164, 166, 175, 184, 190, 193, 207, 209, 218, 219, 221, 222, 222, 235, 247, 252, 271, 276, 341, 345, 353, 355, 405, 414, 416, 419, 421, 434, 435, 440], "frequencies_at_zone_boundary_cm-1": {"q = (0, 0, 1/2)": [90, 90, 98, 98, 155, 155, 166, 166, 188, 188, 194, 194, 196, 196, 197, 197, 229, 229, 232, 232, 244, 244, 262, 262, 347, 347, 356, 356, 412, 412, 425, 425, 426, 426, 439, 439], "q = (1/2, 0, 0)": [92, 92, 110, 110, 134, 134, 167, 167, 172, 172, 183, 183, 209, 209, 210, 210, 224, 224, 234, 234, 244, 244, 277, 277, 350, 350, 362, 362, 410, 410, 421, 421, 430, 430, 435, 435], "q = (1/2, 0, 1/2)": [103, 103, 125, 125, 132, 132, 153, 153, 173, 173, 208, 208, 210, 210, 216, 216, 223, 223, 234, 234, 242, 242, 242, 242, 352, 352, 365, 365, 418, 418, 420, 420, 432, 432, 433, 433], "q = (0, 1/2, 1/2)": [119, 119, 144, 144, 157, 157, 166, 166, 187, 187, 191, 191, 197, 197, 201, 201, 219, 219, 234, 234, 258, 258, 283, 283, 339, 339, 365, 365, 413, 413, 422, 422, 428, 428, 443, 443], "q = (0, 1/2, 0)": [125, 125, 137, 137, 159, 159, 159, 159, 184, 184, 203, 203, 209, 209, 210, 210, 222, 222, 230, 230, 251, 251, 266, 266, 338, 338, 366, 366, 413, 413, 421, 421, 431, 431, 439, 439], "q = (1/2, 1/2, 1/2)": [129, 129, 129, 129, 168, 168, 168, 168, 183, 183, 183, 183, 194, 194, 194, 194, 218, 218, 218, 218, 271, 271, 271, 271, 357, 357, 357, 357, 418, 418, 418, 418, 438, 438, 438, 438], "q = (1/2, 1/2, 0)": [132, 132, 132, 132, 161, 161, 161, 161, 180, 180, 180, 180, 204, 204, 204, 204, 226, 226, 226, 226, 258, 258, 258, 258, 355, 355, 355, 355, 418, 418, 418, 418, 437, 437, 437, 437]}, "dispersion_cm-1": {"(ζ, 0, 0)": {"ζ = 0": [0, 0, 0, 118, 147, 158, 164, 166, 175, 184, 190, 193, 207, 209, 218, 219, 221, 222, 222, 235, 247, 252, 271, 276, 341, 345, 353, 355, 405, 414, 416, 419, 421, 434, 435, 440], "ζ = 1/4*": [53, 58, 81, 111, 145, 151, 152, 163, 180, 181, 190, 198, 204, 206, 217, 217, 219, 220, 231, 237, 237, 251, 272, 277, 349, 349, 352, 360, 409, 411, 418, 419, 424, 434, 435, 437], "ζ = 1/2": [92, 92, 110, 110, 134, 134, 167, 167, 172, 172, 183, 183, 209, 209, 210, 210, 224, 224, 234, 234, 244, 244, 277, 277, 350, 350, 362, 362, 410, 410, 421, 421, 430, 430, 435, 435]}, "(0, ζ, 0)": {"ζ = 0": [0, 0, 0, 118, 147, 158, 164, 166, 175, 184, 190, 193, 207, 209, 218, 219, 221, 222, 222, 235, 247, 252, 271, 276, 341, 345, 353, 355, 405, 414, 416, 419, 421, 434, 435, 440], "ζ = 1/4*": [88, 90, 121, 141, 143, 144, 155, 162, 181, 187, 188, 194, 201, 207, 212, 218, 224, 226, 229, 239, 240, 247, 267, 272, 338, 347, 355, 362, 407, 411, 414, 421, 431, 432, 440, 443], "ζ = 1/2": [125, 125, 137, 137, 159, 159, 159, 159, 184, 184, 203, 203, 209, 209, 210, 210, 222, 222, 230, 230, 251, 251, 266, 266, 338, 338, 366, 366, 413, 413, 421, 421, 431, 431, 439, 439]}, "(0, 0, ζ)": {"ζ = 0": [0, 0, 0, 118, 147, 158, 164, 166, 175, 184, 190, 193, 207, 209, 218, 219, 221, 222, 222, 235, 247, 252, 271, 276, 341, 345, 353, 355, 405, 414, 416, 419, 421, 434, 435, 440], "ζ = 1/4*": [46, 52, 86, 128, 135, 136, 168, 175, 182, 187, 192, 194, 203, 204, 204, 213, 224, 225, 234, 237, 244, 249, 253, 276, 343, 347, 354, 356, 407, 416, 420, 420, 422, 431, 437, 440], "ζ = 1/2": [90, 90, 98, 98, 155, 155, 166, 166, 188, 188, 194, 194, 196, 196, 197, 197, 229, 229, 232, 232, 244, 244, 262, 262, 347, 347, 356, 356, 412, 412, 425, 425, 426, 426, 439, 439]}}, "density_of_states": {"bin_width_cm-1": 25, "percent_of_modes": [0, 0, 1, 2, 5, 7, 8, 12, 15, 10, 6, 1, 0, 4, 8, 0, 11, 11]}, "mean_frequency_cm-1": 261, "mean_frequency_by_element_cm-1": {"Mn": 191, "Co": 237, "Si": 356}, "debye_temperature_of_the_mean_frequency_K": 501, "widest_gap_cm-1": 54, "branch_groups": [{"branches": 24, "range_cm-1": [0, 283], "kinetic_energy_percent": {"Mn": 47, "Co": 43}}, {"branches": 4, "range_cm-1": [337, 366], "kinetic_energy_percent": {"Si": 78, "Co": 12}}, {"branches": 8, "range_cm-1": [405, 445], "kinetic_energy_percent": {"Si": 81, "Co": 16}}], "zero_point_energy_meV_per_atom": 48.6, "vibrational_free_energy_meV_per_atom": {"50 K": 48, "100 K": 47, "200 K": 36, "298 K": 17, "600 K": -84, "1000 K": -275}, "vibrational_entropy_J_per_K_mol_atoms": {"50 K": 0.9, "100 K": 5.2, "200 K": 15.3, "298 K": 23.3, "600 K": 39.4, "1000 K": 51.9}, "isochoric_heat_capacity_J_per_K_mol_atoms": {"50 K": 2.8, "100 K": 10.2, "200 K": 18.5, "298 K": 21.6, "600 K": 24.0, "1000 K": 24.6}, "isochoric_specific_heat_at_298_K_J_per_g_K": 0.456, "mean_on_site_force_constant_N_per_m": {"Mn": 130, "Co": 220, "Si": 227}, "rms_displacement_along_one_axis_at_298_K_Å": {"Mn": 0.072, "Co": 0.062, "Si": 0.067}, "rms_displacement_along_one_axis_at_0_K_Å": {"Mn": 0.042, "Co": 0.037, "Si": 0.045}, "rms_displacement_by_axis_at_298_K_Å": {"Mn": {"a": 0.072, "b": 0.073, "c": 0.072}, "Co": {"a": 0.066, "b": 0.06, "c": 0.06}, "Si": {"a": 0.071, "b": 0.061, "c": 0.069}}}, "ground_state": {"method": "r²SCAN", "program": "dft", "energy_above_hull_meV_per_atom": 0, "magnetic_order": "ferromagnetic"}, "notes_on_the_results": {"notes": ["The zone's boundary is listed only where a wave doubles the cell. The softest mode there has 42% of its kinetic energy on Mn, 38% on Co and 20% on Si, and moves the atoms mostly along a.", "The forces are those of its calculated ferromagnetic order at 0 K."]}, "run_times": {"this_property": ["r²SCAN single point, 51 runs (spin-polarised): from 21 s (12 atoms, 720 k-points) to 6.0 min (24 atoms, 360 k-points) on 16 vCPUs, summing to 2.7 h.", "r²SCAN single point, 18 runs (48 atoms, 180 k-points, spin-polarised): 74 min to 2.1 h each on 16 vCPUs (AMD EPYC), summing to 26 h.", "phonopy, phonon spectrum and thermal properties from given force constants (12 atoms): 2 s on 4 vCPUs (Intel Xeon).", "phonopy, phonon density of states from given force constants (12 atoms): 2 s on 4 vCPUs (Intel Xeon).", "phonopy, phonon dispersion from given force constants (12 atoms): 1 s on 4 vCPUs (Intel Xeon).", "Together these used 464 vCPU-hours."]}}